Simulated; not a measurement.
{"property": "energy of a planar fault", "host": "BAs", "host_structure": "zinc-blende", "fault": "coherent twin boundary on (1 1 1)", "condition": "10×10²⁰ free holes per cm³", "series": ["The coherent twin boundary on (1 1 1) in zinc-blende BAs, by free carriers"], "definition": "The energy is the excess over the perfect crystal, for each unit of the fault's area. The twin is a rotated one, which keeps the crystal's polarity. A negative energy means that the faulted crystal lies below the perfect one. The carriers have a uniform background of opposite charge in place of dopants, in the neutral crystal's lattice. The smearing weakens their binding, and a deep level can draw only on the carriers of this short cell.", "method": "r²SCAN, with plane waves and PAW, in a periodic cell of 52 atoms with no vacuum, and two boundaries in its 72 Å. The stacking defines the structure, so none was searched for. The atoms and the cell relaxed along the normal, keeping the threefold symmetry. The plane waves faded out smoothly about a cutoff of 390 eV, with Gaussian smearing of 0.1 eV, and energies are taken to zero width. It was relaxed on 15×15×1 k-points, and its energy is on 30×30×2. The DFT code's search for lower electronic states ran on each final structure, and included magnetic ones. HSE06, PBEsol and LDA repeated it as single points on r²SCAN's structures, at 300, 300 and 300 eV. The structures were scaled by 0.997 for PBEsol and 0.989 for LDA, which brings the pure host to that functional's own volume. HSE06 took the coarser mesh, and its energies add r²SCAN's change from that to the finer one. There is no spin–orbit coupling, and no vibration or temperature. Neighbours are listed out to 2.53 Å, or to 1.22 times the nearest one's distance if that is more.", "known_errors": "Against measured intrinsic, I2 and single Shockley faults in 20 semiconductors, the median error was 10% (6 mJ/m²) in r²SCAN, 11% in HSE06, 18% in PBEsol and 29% in LDA. r²SCAN missed by a factor of 1.7 to 4.6 in ZnO, where it was low, and in GaN, InN, BeO, ZnS and ZnSe, where it was high. Other stackings' energies weren't checked. Cells half as long again moved 14 faults' energies by 1.2 mJ/m² (0.5%) on average, and at most by 9 (2.5%). The effect of strain or of carriers hasn't been checked against measurements.", "fault_energy_mJ_per_m2": {"r2SCAN": 14.8, "HSE06": 12.8, "PBEsol": -1.2, "LDA": -1.8}, "agreement": "A method is within 2 of zero, so the sign is unsure. They span 16.6, or 217% of their mean size.", "at_the_fault_r2SCAN": {"energy_for_each_cell_of_the_plane_meV": 9.2, "area_of_that_cell_ang2": 9.91, "on_the_coarser_mesh_mJ_per_m2": 16.8, "expansion_along_the_normal_ang": 0.023, "layers_by_cubic_or_hexagonal_stacking": "cccccchcccccccccccchcccccc", "nearest_inequivalent_atoms": [{"element": "As", "height_ang": -4.5, "stacking": "cubic", "neighbours_ang": "4 B at 2.072", "bader_charge_e": -0.19}, {"element": "B", "height_ang": -3.81, "stacking": "cubic", "neighbours_ang": "4 As at 2.071", "bader_charge_e": 0.22}, {"element": "As", "height_ang": -1.74, "stacking": "cubic", "neighbours_ang": "4 B at 2.072", "bader_charge_e": -0.18}, {"element": "B", "height_ang": -1.05, "stacking": "hexagonal", "neighbours_ang": "3 As at 2.073, 1 As at 2.091", "bader_charge_e": 0.2}, {"element": "As", "height_ang": 1.05, "stacking": "hexagonal", "neighbours_ang": "3 B at 2.074, 1 B at 2.091", "bader_charge_e": -0.19}, {"element": "B", "height_ang": 1.74, "stacking": "cubic", "neighbours_ang": "1 As at 2.068, 3 As at 2.074", "bader_charge_e": 0.22}, {"element": "As", "height_ang": 3.81, "stacking": "cubic", "neighbours_ang": "4 B at 2.071", "bader_charge_e": -0.19}, {"element": "B", "height_ang": 4.5, "stacking": "cubic", "neighbours_ang": "4 As at 2.072", "bader_charge_e": 0.22}]}, "perfect_crystal_r2SCAN": {"space_group": "F-43m (216)", "unstrained_cell_to_which_the_indices_refer": {"a_ang": 4.785, "b_ang": 4.785, "c_ang": 4.785, "alpha": 90.0, "beta": 90.0, "gamma": 90.0}, "bulk_modulus_at_fixed_shape_and_sites_GPa": 141, "unstrained_gap_eV": 1.38, "atoms": [{"element": "As", "neighbours_ang": "4 B at 2.072", "bader_charge_e": -0.19}, {"element": "B", "neighbours_ang": "4 As at 2.072", "bader_charge_e": 0.22}]}, "structure_r2SCAN": {"space_group": "P6_3mc (186)", "cell_ang": [[3.383, 0.0, 0.0], [1.692, 2.93, 0.0], [0.0, 0.0, 71.868]], "atoms_ang": ["B 0.000 0.000 -0.023", "As 0.000 0.000 2.049", "B 3.383 1.953 2.739", "As 3.383 1.953 4.811", "B 1.692 0.977 5.502", "As 1.692 0.977 7.573", "B 0.000 0.000 8.264", "As 0.000 0.000 10.336", "B 3.383 1.953 11.027", "As 3.383 1.953 13.098", "B 1.692 0.977 13.789", "As 1.692 0.977 15.859", "B 0.000 0.000 16.552", "As 0.000 0.000 18.644", "B 1.692 0.977 19.341", "As 1.692 0.977 21.409", "B 3.383 1.953 22.100", "As 3.383 1.953 24.171", "B 0.000 0.000 24.862", "As 0.000 0.000 26.933", "B 1.692 0.977 27.624", "As 1.692 0.977 29.696", "B 3.383 1.953 30.386", "As 3.383 1.953 32.458", "B 0.000 0.000 33.149", "As 0.000 0.000 35.220", "B 1.692 0.977 35.911", "As 1.692 0.977 37.983", "B 3.383 1.953 38.673", "As 3.383 1.953 40.745", "B 0.000 0.000 41.436", "As 0.000 0.000 43.507", "B 1.692 0.977 44.198", "As 1.692 0.977 46.270", "B 3.383 1.953 46.961", "As 3.383 1.953 49.032", "B 0.000 0.000 49.723", "As 0.000 0.000 51.793", "B 1.692 0.977 52.486", "As 1.692 0.977 54.577", "B 0.000 0.000 55.275", "As 0.000 0.000 57.343", "B 3.383 1.953 58.034", "As 3.383 1.953 60.105", "B 1.692 0.977 60.796", "As 1.692 0.977 62.867", "B 0.000 0.000 63.558", "As 0.000 0.000 65.630", "B 3.383 1.953 66.320", "As 3.383 1.953 68.392", "B 1.692 0.977 69.082", "As 1.692 0.977 71.154"]}, "notes_on_the_results": {"doubts": ["In HSE06 the DFT code warned of excitonic_instability. That is a numerical caution on a cell with little or no gap, and not a finding."]}, "run_times": ["r²SCAN relaxation of the perfect crystal, in the DFT code (2 atoms): 7 s on 8 vCPUs (AMD EPYC).", "r²SCAN relaxation of a fault, with single points of it and of the perfect crystal, in the DFT code (52 atoms): 1,310 s on 16 vCPUs (AMD EPYC 9755).", "HSE06 single points on r²SCAN's structures, in the DFT code (52 atoms): 1,806 s on 16 vCPUs (AMD EPYC 9755).", "PBEsol search for the perfect crystal's volume, in the DFT code (2 atoms): 7 s on 8 vCPUs (AMD EPYC).", "PBEsol single points on r²SCAN's structures, in the DFT code (52 atoms): 594 s on 16 vCPUs (AMD EPYC 9755).", "LDA search for the perfect crystal's volume, in the DFT code (2 atoms): 5 s on 8 vCPUs (Intel Xeon).", "LDA single points on r²SCAN's structures, in the DFT code (52 atoms): 529 s on 16 vCPUs (Intel Xeon 6975P-C)."]}